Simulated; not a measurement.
{"formula": "TiRhCuGa", "space_group": "F-43m", "property": "optical response and colour of a metal", "method": {"name": "r²SCAN", "program": "dft", "known_error": "In our tests on 21 metals, its reflectance near 633 nm missed the measured one by 4 percentage points in the median, but by 19 to 28 in copper, TiN and AuAl₂, and in an earlier test by 38 in VN."}, "notes": ["The spectrum is that of independent particles, without local fields or spin–orbit coupling. The free electrons' damping isn't calculated, but taken as 0.1 eV. The transitions between bands are smeared by 0.1 eV, and their lifetimes, which would smooth peaks and dips, are left out.", "A reflectance is a flat surface's at normal incidence, and the colour is that of its mirror reflection in daylight. They and ε are means over polarisations. The film is free-standing and has that mean ε, and the sunlight is AM1.5G. The sphere is far smaller than the wavelength, and a value for a range is a mean over photon energy. The dip is the lowest clear local minimum from 390 to 750 nm, and its place is only rough.", "r²SCAN puts the filled d bands of Cu too high, so any transitions from them begin too low, in a true metal by some tenths of an eV.", "The lowest plasmon is taken as the first energy at which ε₁ rises through zero with an ε₂ under 2, or under 5 if that zero is sharp. The strongest peak of energy loss can lie far higher. Over 8 eV ε₁ often grazes zero, so the plasmon can be many eV wide, and another zero could have counted. Its energy hasn't been tested against measurement."], "structure": {"cell": {"a": 6.043}, "sites": [["Ti", "4a", 0, 0, 0], ["Rh", "4c", 0.25, 0.25, 0.25], ["Cu", "4d", 0.75, 0.75, 0.75], ["Ga", "4b", 0.5, 0.5, 0.5]], "relaxed_in": "r²SCAN", "starting_structure": "a calculated one from the Open Quantum Materials Database"}, "values": {"unscreened_plasma_energy_of_free_electrons_eV": 3.85, "lowest_plasmon_eV": 14.93, "interband_onset_eV": null, "reflectance_percent": {"450 nm": 46, "550 nm": 50, "633 nm": 56, "650 nm": 57}, "permittivity_at_633_nm": {"ε1": 1.0, "ε2": 24}, "dip_in_reflectance": {"wavelength_nm": 470, "reflectance_percent": 44}, "interband_ε2": {"0.5 eV": 25, "0.75 eV": 7.1, "1 eV": 8.4, "1.25 eV": 35, "1.5 eV": 21, "2 eV": 22, "3 eV": 19, "5 eV": 9.8}, "colour_CIELAB": {"L*": 76, "a*": 3, "b*": 4, "C*": 5}, "sunlight_absorbed_by_an_opaque_piece_percent": 48, "daylight_through_a_10_nm_film_percent": 24, "absorption_of_a_small_sphere_in_water_um2_per_um3": {"400 to 700 nm": 11, "700 to 1350 nm": 3.5}, "mean_interband_ε2_from_800_to_2500_nm": 17}, "ground_state": {"method": "r²SCAN", "program": "dft", "energy_above_hull_meV_per_atom": 60, "magnetic_order": "none"}, "notes_on_the_results": {"notes": ["The mean ε₁ first rises through zero at 0.82 eV, but with an ε₂ of 8.5 that is too damped to count as a plasmon. The lowest zero that is sharp, or has little loss, is the plasmon at 14.93 eV.", "Up to 8 eV, the mean ε₂ of the transitions between bands has local peaks of 35 at 1.3 eV and 23 at 4.0 eV. It is already over 1 at 0.3 eV, the lowest energy that is looked at, so no onset is given. A clear window, in which it stays under 1 just above the plasmon, is looked for only where the plasmon lies under 5 eV.", "Between 0.5 and 5 eV, a small sphere of it in water absorbs with its most prominent peak at 0.80 eV, where its cross-section for each volume is 9.3 μm² per μm³ and ε is −1.8 + 8.8i. By 5 eV that cross-section has risen further, to 55. The sphere's plasmon needs ε₁ near −3.5 and a small ε₂."]}, "run_times": {"this_property": ["r²SCAN single point with independent-particle optics (4 atoms, 10×10×10 k-mesh, 59 bands, k·p interpolation between the k-points): 39 s on 4 vCPUs (Intel Xeon)."]}}